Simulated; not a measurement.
{"formula": "MgZn7O8", "space_group": "Cm", "property": "a calculation that gave no result", "of": {"calculation": "a search for hops in a learned potential", "settings": {"ion": "Mg", "by": "interstitial"}}, "method": {"name": "a search for hops in a learned potential, for the crystal as relaxed in r²SCAN", "program": "UPET 0.3.1, and the DFT code"}, "notes": ["The remaining notes are on the crystal's structure and ground state.", "The gap of an oxide of Zn, Cd, In or tetravalent Sn in r²SCAN is often half the real one."], "structure": {"cell": {"a": 10.398, "b": 6.478, "c": 7.649, "beta": 132.82}, "sites": [["Mg", "2a", 0, 0, 0], ["Zn", "2a", 0.0854, 0, 0.6678], ["Zn", "2a", 0.5023, 0, 0.0019], ["Zn", "2a", 0.5832, 0, 0.6656], ["Zn", "4b", 0.2499, 0.2514, 0.4994], ["Zn", "4b", 0.3349, 0.2482, 0.167], ["O", "2a", 0.1894, 0, 0.9999], ["O", "2a", 0.2754, 0, 0.6672], ["O", "2a", 0.6926, 0, 0.0006], ["O", "2a", 0.775, 0, 0.6682], ["O", "4b", 0.0245, 0.2493, 0.166], ["O", "4b", 0.441, 0.2505, 0.5001]], "relaxed_in": "r²SCAN", "starting_structure": "an ordered model of a disordered alloy, made by putting other elements into a structure from the Materials Project or the Crystallography Open Database and relaxing it with the learned potential PET-OMat"}, "ground_state": {"method": "r²SCAN", "program": "dft", "energy_above_hull_meV_per_atom": 12, "magnetic_order": "none"}, "notes_on_the_results": {"notes": ["No barrier is given for interstitial Mg, since the search in the learned potential failed to reach the saddle of a hop that may decide the barrier, and a second search, in PET-OMat, gave no sound path either. So DFT had no sound path to calculate. The search ran in the learned potential PET-MAD, in a supercell of 64 atoms that repeats every 10.0 Å, with the crystal's lattice held. The interstitial and its saddles were then relaxed again in a cell of 256 atoms (15.3 Å), whose energies are given. The potential has no notion of charge. The interstitial can rest in several forms. Form A is at (0.50, 0.00, 0.33), with 6 O at 2.02 to 2.25 Å and 6 Zn at 2.44 to 2.71 Å. Form B, which is 0.02 eV higher, is at (0.75, 0.00, 0.33), with 6 O at 2.03 to 2.23 Å and 6 Zn at 2.43 to 2.72 Å. Form C, which is 0.15 eV higher, is at (0.50, 0.50, 0.34), with 6 O at 2.03 to 2.19 Å and 5 Zn at 2.42 to 2.71 Å. Form D, which is 0.16 eV higher, is at (0.75, 0.25, 0.83), with 6 O at 2.03 to 2.23 Å and 5 Zn at 2.41 to 2.72 Å. Form E, which is 0.26 eV higher, is at (0.67, 0.28, 0.51), with 4 O at 1.88 to 2.06 Å and 4 Zn at 2.55 to 2.72 Å (1 atom of Zn has moved 1.8 Å). Form F, which is 0.25 eV higher, is at (0.00, 0.26, 0.83), with 6 O at 2.00 to 2.27 Å and 5 Zn at 2.42 to 2.71 Å. Form G, which is 0.38 eV higher, is at (0.99, 0.47, 0.65), with 4 O at 1.88 to 2.05 Å and 4 Zn at 2.54 to 2.73 Å (1 atom of Zn has moved 1.8 Å). Form H, which is 0.27 eV higher, is at (0.76, 0.50, 0.34), with 6 O at 2.01 to 2.26 Å and 5 Zn at 2.43 to 2.69 Å. Energies are counted from the interstitial's lowest form. The interstitial's lowest hops are one from form D to form E, of 3.92 Å, with its saddle at 0.36 eV (1.02 in the smaller cell); one from form B to form D, of 4.15 Å along ⟨012⟩, at 0.54 eV (1.45 in the smaller cell); one from form F to form H, in which 2 atoms move together, by 2.13 and 2.12 Å, at 0.83 eV; one from form D to form G, of 3.99 Å, at 1.01 eV; one from form B to form D, of 4.11 Å along ⟨212⟩, at 1.01 eV. Of 78 candidate hops, 29 were followed to a saddle. As the potential relaxes them, without DFT, the hops that it followed to a saddle cross the crystal along b at 1.01 eV, which is at best an upper limit. That figure doesn't count as a value. Halfway along, and roughly relaxed by the potential in the smaller cell, one hop whose saddle wasn't reached lies at 0.41 eV. The search broke down there, so that is no result. Its band had its highest image at 14.66 eV when given up, which is no result either. The search was then repeated with PET-OMat as the potential. As the potential relaxes them, without DFT, the hops that it followed to a saddle cross the crystal in the (2 0 −1) plane at 0.36 eV, which fails a check and may be far off. That figure doesn't count as a value. Halfway along, and roughly relaxed by the potential in the smaller cell, one hop whose saddle wasn't reached lies at 0.27 eV. The search broke down there, so that is no result. Its band had its highest image at 14.23 eV when given up, which is no result either. Every barrier, place, length and energy here, but the perfect crystal's, comes from structures that the learned potential relaxed and DFT didn't. Fixed settings of the search for hops, unless a run says otherwise: BFGS relaxes the defect's forms to 0.015 eV/Å or for 150 steps, whichever comes first. A band starts with 5 to 9 images between its ends, and has springs of 1 eV/Å² and the improved tangent. FIRE moves it to 0.3 eV/Å or for 25 steps, and then, with its top image climbing and looser limits for the others, to 0.04 eV/Å or for 80 steps. A band that passes a resting place is split there. A top image that hasn't settled is then moved on its own, by BFGS. A hop is given up if its ends relax to other places, if over 0.12 eV/Å is left on its top image, or if an atom jumps over 2.2 Å between images. In a larger cell BFGS relaxes each form and saddle to 0.01 eV/Å or for 110 steps, with a saddle kept from moving along its band. Any band still running 120 minutes into the search is stopped, and so is any relaxation at 180 minutes. Within one search, any second potential only recalculates the energies, with no atom moved, and its figures aren't given here."]}, "run_times": {"this_calculation": ["The learned potential PET-MAD, relaxations and nudged elastic bands for an interstitial's hops (65 atoms, at least 29 paths, minima and saddles relaxed again with 257 atoms): 2.1 h on 16 vCPUs (AMD EPYC).", "The learned potential PET-OMat, relaxations and nudged elastic bands for an interstitial's hops (65 atoms, at least 47 paths, minima and saddles relaxed again with 257 atoms): 2.0 h on 16 vCPUs (AMD EPYC).", "Together these used 67 vCPU-hours."]}}